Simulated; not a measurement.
{"material": "amorphous Hf₇₄Si₁₉Al₇ oxynitride with 48% N", "nominal_atomic_percent": {"Al": 2.71, "Hf": 28.63, "N": 29.43, "O": 31.88, "Si": 7.35}, "how_its_cells_were_made": "The learned potential PET-MAD-S 1.6 cooled 6 melts of about 100 atoms (starting temperature 3900 to 4500 K) at 86 to 280 K/ps, with its pressure corrected to DFT's, to 45% of their starting temperature, and then to 300 K in a few ps. VASP, in r²SCAN+rVV10 without spin, then relaxed each glass's atoms and volume at 0 K. Springs kept the hot anions from pairing. So fast a quench leaves more disorder than a real glass has, and the composition may really crystallise or unmix.", "cell": "Number 2 of 6. One cell's values scatter about the glass's.", "atoms_in_the_cell": {"Al": 2, "Hf": 29, "N": 30, "O": 32, "Si": 8}, "structure": {"method": "A learned potential's quench, last relaxed in r²SCAN+rVV10 by our DFT code.", "cubic_cell_side_angstrom": 10.879, "positions_angstrom": {"Al": [[4.84, 1.38, 4.82], [5.9, 0.09, 0.12]], "Hf": [[7.85, 9.0, 4.46], [6.55, 7.71, 1.23], [9.45, 2.81, 7.51], [4.21, 9.34, 8.57], [3.44, 2.22, 1.86], [9.75, 4.57, 4.88], [1.29, 5.26, 2.51], [1.17, 6.82, 10.35], [6.84, 4.27, 2.5], [8.47, 2.37, 10.7], [2.55, 3.87, 5.13], [4.69, 6.53, 4.13], [9.06, 10.53, 1.97], [3.94, 5.22, 0.88], [1.71, 1.31, 7.74], [0.6, 1.6, 4.27], [0.42, 8.38, 4.74], [6.19, 7.45, 6.86], [6.54, 5.04, 9.59], [5.01, 9.73, 3.31], [6.02, 4.06, 6.06], [1.15, 9.08, 8.1], [3.52, 5.95, 8.21], [1.07, 3.21, 10.54], [8.4, 1.37, 4.76], [1.02, 10.4, 0.17], [8.89, 8.08, 10.02], [9.46, 6.98, 2.63], [6.85, 0.11, 7.6]], "N": [[2.25, 3.98, 1.23], [8.6, 9.57, 8.55], [0.66, 3.96, 4.06], [9.81, 1.0, 3.24], [8.46, 1.41, 8.77], [4.53, 5.19, 9.89], [10.66, 8.58, 6.7], [7.24, 6.92, 10.42], [2.82, 10.2, 9.9], [4.95, 0.99, 2.95], [7.19, 2.52, 3.41], [2.44, 7.6, 8.77], [4.88, 5.98, 6.22], [1.48, 5.06, 9.41], [7.23, 10.58, 3.34], [9.76, 0.14, 0.03], [8.43, 10.48, 6.01], [0.45, 2.91, 8.38], [3.83, 8.19, 2.99], [2.23, 4.83, 6.85], [7.31, 0.98, 1.0], [0.22, 0.09, 8.52], [10.04, 2.24, 5.65], [1.96, 1.44, 0.4], [1.48, 9.43, 1.76], [9.68, 8.93, 3.52], [10.22, 4.94, 7.09], [5.71, 10.61, 9.25], [2.71, 10.3, 7.24], [2.54, 6.77, 1.03]], "O": [[3.12, 5.29, 3.68], [6.02, 3.89, 7.99], [7.18, 3.91, 0.36], [2.47, 2.07, 3.53], [1.9, 2.08, 5.96], [7.51, 7.4, 2.98], [7.59, 6.11, 7.85], [6.25, 1.32, 5.99], [5.08, 7.46, 8.5], [1.24, 10.51, 4.84], [5.69, 9.44, 6.97], [5.67, 9.52, 1.2], [3.97, 10.64, 4.91], [8.04, 3.71, 5.94], [5.47, 6.15, 1.93], [2.41, 8.38, 5.44], [8.67, 8.52, 1.08], [8.6, 4.15, 9.04], [10.73, 6.18, 1.22], [6.17, 5.12, 4.2], [3.14, 1.98, 8.96], [4.44, 3.03, 5.27], [8.12, 7.99, 6.27], [4.89, 3.64, 1.89], [5.85, 8.27, 4.68], [8.75, 4.99, 3.06], [10.17, 3.11, 0.41], [0.18, 8.63, 10.0], [9.87, 6.52, 9.24], [10.18, 6.53, 4.53], [1.29, 7.24, 3.23], [4.52, 1.21, 0.29]], "Si": [[3.23, 0.92, 10.21], [9.09, 5.53, 8.23], [9.54, 0.09, 9.2], [0.92, 4.52, 7.87], [2.35, 8.06, 2.17], [2.63, 9.98, 5.59], [9.11, 9.2, 6.92], [6.61, 1.18, 2.57]]}}, "density": {"method": "The volume that VASP's r²SCAN+rVV10 gave after the learned potential's quench.", "known_error": "It was 4% from the measured density (root mean square) in 45 oxide glasses and dense films.", "g_per_cm3": 8.24}, "thermal_conductivity": {"method": "Calculated by the harmonic theory of Allen and Feldman, in r²SCAN+rVV10 without spin, by our plane-wave PAW DFT code. That relaxed the cell's atoms again at its volume, to 0.003 eV/Å, and found its force constants by perturbation theory, at 500 eV and Γ. They were interpolated to 4×4×4 wavevectors, with the long-ranged forces of the Born charges. A mode's diffusivity sums its couplings to the others by the heat flux, and we gave that sum's delta function a Gaussian's standard deviation of 1.2 meV, which is four spacings of the lower half of the modes. The modes have Bose–Einstein statistics, and the structure is frozen at every temperature. Anharmonicity, the long free paths of sound waves, any electrons' heat and a film's interfaces are left out.", "known_error": "It usually reads low, and it failed its check on films. For about 55 bulk oxide glasses at room temperature, it gave a median 0.8 of the measured value, and 0.65 to 1.1 for eight in ten. About a quarter of those were measured as diffusivities, which we multiplied by our own heat capacities. For 19 oxide and nitride films the median was 0.8 too, but that range was 0.5 to 1.6, and it predicted the changes between one laboratory's films no better than assuming none. In–Zn and In–Ga–Zn oxides read 0.45 to 0.75, and no oxide of Hf or Zr could be checked. Other temperatures are nearly unchecked, and the cold values can be much lower still, as Si₃N₄'s was at 100 K.", "at_300_k_w_per_m_k": 0.689, "along_x_y_and_z_at_300_k_w_per_m_k": [0.731, 0.644, 0.691], "by_temperature_w_per_m_k": {"100 K": 0.348, "150 K": 0.466, "200 K": 0.56, "250 K": 0.633, "300 K": 0.689, "400 K": 0.762, "500 K": 0.806, "600 K": 0.832}}, "dielectric_response": {"method": "Perturbation theory in r²SCAN+rVV10 by our DFT code, on a shifted 2×2×2 mesh, with the ions' part from the harmonic modes at Γ. One soft mode can dominate that part in a cell.", "known_error": "These weren't themselves checked against measurements. In 356 oxide cells both constants were a median 2% above those of a method in VASP, whose static constant erred by about 25% against measured oxides. That one was 1.6 to 1.8 times too high for five of nine films with much La or Zr, and only 0.4 to 0.6 of the four highest measured constants, those of Nb₂O₅, SrTa₂O₆, LaLuO₃ and a bismuth borate.", "electronic_dielectric_constant": 5.11, "static_dielectric_constant": 19.9, "mean_born_charges_e": {"Al": 3.07, "Hf": 4.76, "N": -3.01, "O": -2.5, "Si": 3.29}}, "notes_on_the_results": {"remarks": ["1 of the 6 melts showed Bragg peaks at first, and ended amorphous only when cooled again, faster."]}, "run_times": ["r²SCAN+rVV10 relaxation, perturbation theory with a field and Allen–Feldman sums in our DFT code (101 atoms): 852 s on 16 vCPUs (AMD EPYC)."]}